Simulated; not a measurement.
{"formula": "Sc4MgZn3", "space_group": "P4/mmm", "property": "relaxed structure and formation energy", "method": {"name": "r²SCAN", "program": "dft", "known_error": "On alloys and other crystals with few anions or none in our tests, it missed measured formation enthalpies by 0.05 eV per atom and volumes by 1.5% on average. Its competing phases and elements may have used any of our builds. Put on one zero, their energies agreed within 0.13 meV per atom in nine of ten, but about one magnetic run in fifty ended in another state."}, "notes": ["A learned potential took the relaxation's first steps, and DFT finished it. No distortion of lower symmetry was looked for, except any that an order of spins or orbitals brings, so the crystal may be unstable against one.", "The hull is built from a list of measured and predicted phases of these elements, in the same method. Most of those were relaxed by a learned potential and then loosely by DFT, which in a few left the potential's cell as it was.", "In our tests the cohesive energies of 22 transition metals missed by 0.4 eV per atom on average, and a compound carries its elements' errors in proportion.", "The states at the Fermi level are averaged over about 0.1 eV.", "A label such as Sc1 counts that element's sites, in the structure's order.", "The formation energy is relative to hcp Sc (ferromagnetic in r²SCAN, unlike the real metal; the moments lower that metal by about 40 meV per Sc atom), hcp Mg and hcp Zn."], "caution": "Some of these results are doubtful; see the notes after them.", "values": {"formation_energy_eV_per_atom": -0.313, "energy_above_hull_meV_per_atom": 4, "cohesive_energy_eV_per_atom": 3.09, "band_gap_eV": 0.0, "states_at_fermi_level_per_eV_per_atom": 0.8, "unenhanced_sommerfeld_coefficient_mJ_per_K2_per_mol_of_atoms": 1.89, "density_g_per_cm3": 4.21, "volume_Å3_per_atom": 19.71, "magnetic_order": "none", "dimensions_of_bonding": 3, "is_polar": false, "nearest_neighbours_Å": {"Sc–Zn": 2.86, "Sc–Mg": 3.17}, "neighbours": {"Sc1": "4 Zn at 2.86 Å, 4 Mg at 3.17 Å and 5 Sc (1 at 3.28 and 4 at 3.34 Å)", "Sc2": "8 Zn (4 at 2.89 and 4 at 2.90 Å) and 6 Sc (1 at 3.28, 1 at 3.32 and 4 at 3.34 Å)", "Mg": "8 Sc at 3.17 Å and 4 Mg at 3.34 Å", "Zn1": "8 Sc at 2.89 Å and 6 Zn (2 at 3.33 and 4 at 3.34 Å)", "Zn2": "8 Sc (4 at 2.86 and 4 at 2.90 Å) and 5 Zn (1 at 3.33 and 4 at 3.34 Å)"}, "shortest_distances_of_other_pairs_Å": {"Mg–Zn": 3.72}, "lowest_mixture_of_other_formulas": [{"formula": "ScZn", "space_group": "Pm-3m", "share_of_atoms": 0.583, "formation_energy_eV_per_atom": -0.407, "structure_is_from": "the Materials Project"}, {"formula": "Sc2Zn", "space_group": "Pnma", "share_of_atoms": 0.25, "formation_energy_eV_per_atom": -0.295, "structure_is_from": "OQMD"}, {"formula": "ScMg3", "space_group": "P6_3/mmc", "share_of_atoms": 0.167, "formation_energy_eV_per_atom": -0.033, "structure_is_from": "the Materials Project"}], "energy_above_that_mixture_meV_per_atom": 4}, "structure": {"cell": {"a": 3.342, "c": 14.117}, "sites": [["Sc", "2g", 0, 0, 0.1498], ["Sc", "2g", 0, 0, 0.3825], ["Mg", "1c", 0.5, 0.5, 0], ["Zn", "1d", 0.5, 0.5, 0.5], ["Zn", "2h", 0.5, 0.5, 0.2638]], "relaxed_in": "r²SCAN", "before_relaxation": {"source": "a guess, made by putting other elements into another crystal's structure, and relaxing or resizing it with learned potentials", "space_group": "P4/mmm", "cell": {"a": 3.383, "c": 13.799}, "sites": [["Sc", "2g", 0, 0, 0.1431], ["Sc", "2g", 0, 0, 0.3804], ["Mg", "1c", 0.5, 0.5, 0], ["Zn", "1d", 0.5, 0.5, 0.5], ["Zn", "2h", 0.5, 0.5, 0.2588]]}}, "notes_on_the_results": {"notes": ["Learned potentials relaxed some other structures of this formula and put them higher, and DFT didn't calculate them, so one may still be lower. The nearest is in space group R-3m, and is estimated to lie about 10 meV per atom higher.", "The relaxed crystal is itself among the listed phases, one built by analogy with a form of Sc₄CoZn₃.", "Weak moments appear on a coarse mesh of k-points, but not on the finest."]}, "run_times": {"relaxation_and_ground_state": ["The learned potential PET-MAD, first guess at the structure, which DFT may not use (8 atoms): 15 s on 4 vCPUs (AMD EPYC).", "r²SCAN single point, 16 runs: from 8 s (8 atoms, 256 k-points, light settings) to 57 s (8 atoms, 576 k-points, spin-polarised) on 4 vCPUs (AMD EPYC), summing to 7.2 min.", "r²SCAN single point (16 atoms, 128 k-points, spin-polarised, light settings): 18 s on 16 vCPUs (AMD EPYC).", "r²SCAN relaxation (8 atoms, 256 k-points, spin-polarised, 6 steps): 16 s on 16 vCPUs (AMD EPYC).", "r²SCAN single point with band energies (8 atoms, 288 k-points, bands at 162 k-points): 8 s on 16 vCPUs (AMD EPYC).", "Together these used 41 vCPU-minutes."]}}